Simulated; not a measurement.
{"formula": "Hf3C2As", "space_group": "P6_3/mmc", "property": "relaxed structure and formation energy", "method": {"name": "r²SCAN", "program": "dft", "known_error": "On alloys and other crystals with few anions or none in our tests, it missed measured formation enthalpies by 0.05 eV per atom and volumes by 1.5% on average. Its competing phases and elements may have used any of our builds. Put on one zero, their energies agreed within 0.13 meV per atom in nine of ten, but about one magnetic run in fifty ended in another state."}, "notes": ["A learned potential took the relaxation's first steps, and DFT finished it. No distortion of lower symmetry was looked for, except any that an order of spins or orbitals brings, so the crystal may be unstable against one.", "The values with spin–orbit coupling rest on a further run, with no atom moved. All the others leave it out.", "The hull is built from a list of measured and predicted phases of these elements, in the same method. Most of those were relaxed by a learned potential and then loosely by DFT, which in a few left the potential's cell as it was.", "In our tests the cohesive energies of 22 transition metals missed by 0.4 eV per atom on average, and a compound carries its elements' errors in proportion.", "The states at the Fermi level are averaged over about 0.1 eV.", "A label such as Hf1 counts that element's sites, in the structure's order.", "Our list of phases has no other structure of this formula, so none was compared."], "structure": {"cell": {"a": 3.389, "c": 17.688}, "sites": [["Hf", "2a", 0, 0, 0], ["Hf", "4f", "1/3", "2/3", 0.1432], ["C", "4f", "1/3", "2/3", 0.5771], ["As", "2b", 0, 0, 0.25]], "relaxed_in": "r²SCAN", "before_relaxation": {"source": "a calculated one from the Open Quantum Materials Database", "space_group": "P6_3/mmc", "cell": {"a": 3.381, "c": 17.875}, "sites": [["Hf", "2a", 0, 0, 0], ["Hf", "4f", "1/3", "2/3", 0.1419], ["C", "4f", "1/3", "2/3", 0.5764], ["As", "2b", 0, 0, 0.25]]}}, "values": {"formation_energy_eV_per_atom": -1.114, "energy_above_hull_meV_per_atom": 0, "cohesive_energy_eV_per_atom": 7.31, "band_gap_eV": 0.0, "states_at_fermi_level_per_eV_per_atom": 0.29, "unenhanced_sommerfeld_coefficient_mJ_per_K2_per_mol_of_atoms": 0.67, "density_g_per_cm3": 11.98, "volume_Å3_per_atom": 14.66, "magnetic_order": "none", "formation_energy_with_spin_orbit_eV_per_atom": -1.114, "band_gap_with_spin_orbit_eV": 0.0, "states_at_fermi_level_with_spin_orbit_per_eV_per_atom": 0.29, "dimensions_of_bonding": 3, "is_polar": false, "nearest_neighbours_Å": {"Hf–C": 2.28, "Hf–As": 2.72}, "neighbours": {"Hf1": "6 C at 2.38 Å and 12 Hf (6 at 3.20 and 6 at 3.39 Å) [HfC₆ octahedron]", "Hf2": "3 C at 2.28 Å, 3 As at 2.72 Å and 10 Hf (3 at 3.20, 6 at 3.39 and 1 at 3.78 Å) [HfC₃As₃ octahedron, angles 77 to 96°]", "C": "6 Hf (3 at 2.28 and 3 at 2.38 Å)", "As": "6 Hf at 2.72 Å"}, "lowest_mixture_of_other_formulas": [{"formula": "Hf4C3As", "space_group": "P6_3/mmc", "share_of_atoms": 0.889, "formation_energy_eV_per_atom": -1.107, "structure_is_from": "OQMD"}, {"formula": "HfAs", "space_group": "P6_3/mmc", "share_of_atoms": 0.111, "formation_energy_eV_per_atom": -1.151, "structure_is_from": "the Materials Project"}], "energy_above_that_mixture_meV_per_atom": -2}, "notes_on_the_results": {"notes": ["Through its 6 C, Hf1 shares edges with 12 Hf, and corners with 6 Hf (Hf–C–Hf 176°). Through its 3 C and 3 As, Hf2 shares a face with 1 Hf, edges with 9 Hf, and corners with 9 Hf (Hf–C/As–Hf 138 to 176°).", "The formation energy is relative to hcp Hf, graphite and black As (not its usual form).", "The relaxed crystal is itself among the listed phases, one from OQMD.", "No lower state came from starting with parallel spins.", "Its electrons could fill whole bands, but these overlap the next by at least 1.78 eV."]}, "run_times": {"relaxation_and_ground_state": ["The learned potential PET-MAD, first guess at the structure, which DFT may not use (12 atoms): 12 s on 4 vCPUs (Intel Xeon).", "r²SCAN single point, 5 runs (12 atoms): from 12 s (242 k-points, light settings) to 23 s (675 k-points) on 4 vCPUs (AMD EPYC), summing to 89 s.", "r²SCAN relaxation (12 atoms, 363 k-points, 5 steps): 7 s on 16 vCPUs (AMD EPYC).", "r²SCAN single point with band energies (12 atoms, 432 k-points, bands at 135 k-points): 11 s on 16 vCPUs (AMD EPYC).", "r²SCAN single point with density of states (12 atoms, 162 k-points, 1,296-point k-mesh for the density of states): 24 s on 4 vCPUs (AMD EPYC).", "r²SCAN+SOC single point with density of states (12 atoms, 162 k-points, 1,296-point k-mesh for the density of states): 46 s on 16 vCPUs (AMD EPYC).", "Together these used 25 vCPU-minutes."]}}